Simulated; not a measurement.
{"formula": "C15H15N3S", "space_group": "P-1", "property": "effective masses", "method": {"name": "r²SCAN+rVV10 without spin–orbit coupling or phonons, as the bare bands' conductivity masses, averaged over each edge's carriers at 300 K", "program": "The DFT code and BoltzTraP2 26.3.1"}, "notes": ["A carrier's mass is the harmonic mean over directions.", "The distance to the next band is the least at one k-point, among the states within 0.1 eV of the edge.", "Coordinates of k are in the reciprocal axes of the conventional cell.", "The remaining notes are on the crystal's structure and ground state.", "In a crystal of molecules, the gap in r²SCAN+rVV10 was typically 35 to 45% narrower than by G₀W₀ in our tests."], "caution": "Some of these results are doubtful; see the notes after them.", "structure": {"cell": {"a": 5.762, "b": 10.217, "c": 11.341, "alpha": 106.24, "beta": 90.82, "gamma": 87.6}, "sites": [["C", "2i", 0.0266, 0.4596, 0.3344], ["C", "2i", 0.0757, 0.6967, 0.2642], ["C", "2i", 0.1045, 0.3884, 0.7829], ["C", "2i", 0.1306, 0.5074, 0.7478], ["C", "2i", 0.2078, 0.5447, 0.3814], ["C", "2i", 0.2151, 0.806, 0.9962], ["C", "2i", 0.2199, 0.8875, 0.9169], ["C", "2i", 0.2356, 0.6645, 0.3473], ["C", "2i", 0.2773, 0.9908, 0.687], ["C", "2i", 0.4067, 0.7224, 0.0072], ["C", "2i", 0.3888, 0.1968, 0.1415], ["C", "2i", 0.4186, 0.8865, 0.848], ["C", "2i", 0.3959, 0.279, 0.0624], ["C", "2i", 0.4301, 0.7528, 0.3957], ["C", "2i", 0.4327, 0.2651, 0.4967], ["H", "2i", 0.0071, 0.3672, 0.3619], ["H", "2i", 0.0934, 0.7912, 0.2402], ["H", "2i", 0.0594, 0.8075, 0.0492], ["H", "2i", 0.0717, 0.9524, 0.908], ["H", "2i", 0.2289, 0.3604, 0.8451], ["H", "2i", 0.2732, 0.5731, 0.7834], ["H", "2i", 0.2209, 0.094, 0.5598], ["H", "2i", 0.2349, 0.1973, 0.1957], ["H", "2i", 0.2467, 0.3456, 0.0575], ["H", "2i", 0.3286, 0.5171, 0.4452], ["H", "2i", 0.3772, 0.167, 0.4392], ["H", "2i", 0.2759, 0.3296, 0.5269], ["H", "2i", 0.3998, 0.6589, 0.0692], ["H", "2i", 0.416, 0.9777, 0.2274], ["H", "2i", 0.4649, 0.6903, 0.561], ["N", "2i", 0.3361, 0.0812, 0.6253], ["N", "2i", 0.4334, 0.9734, 0.7713], ["N", "2i", 0.4774, 0.8409, 0.3379], ["S", "2i", 0.0294, 0.9078, 0.6493]], "relaxed_in": "r²SCAN+rVV10", "starting_structure": "a measured one from the Crystallography Open Database"}, "values": {"electron_mass_mₑ": 2.5, "electron_masses_by_direction_mₑ": {"at 4° from a": 1.1, "at 8° from [01−1]": 3.5, "at 14° from [011]": 23}, "electron_density_of_states_mass_mₑ": 3.8, "effective_density_of_conduction_states_at_300_K_per_cm3": 1.9e+20, "conduction_bottom_at": "zone-boundary point k = (0.5, 0.5, 0)", "distance_to_the_next_conduction_band_eV": 0.01, "hole_mass_mₑ": 9.8, "hole_masses_by_direction_mₑ": {"at 32° from [11−1]": 6.8, "at 11° from [101]": 7.4, "at 18° from the normal to the ac plane": 40}, "hole_density_of_states_mass_mₑ": 9.0, "effective_density_of_valence_states_at_300_K_per_cm3": 6.8e+20, "valence_top_at": "zone-boundary point k = (0, 0, 0.5)", "distance_to_the_next_valence_band_eV": 0.0}, "ground_state": {"method": "r²SCAN+rVV10", "program": "dft", "energy_above_hull_meV_per_atom": 196, "magnetic_order": "none"}, "notes_on_the_results": {"notes": ["The remaining notes are on the crystal's structure and ground state.", "Its volume ends 9% smaller than in the measured structure from which it began. The calculation leaves out thermal and zero-point expansion."], "on_the_method": {"known_error": "We have no test on crystals of molecules or on bands as narrow as its holes', whose masses depend strongly on the functional, and whose real carriers often hop as small polarons."}}, "run_times": {"this_property": ["r²SCAN+rVV10 single point with band energies, 6 runs (68 atoms, 16 k-points): from 14 s (bands at 2 k-points) to 90 s (bands at 320 k-points) on 16 vCPUs (Intel Xeon), summing to 5.1 min.", "BoltzTraP2, band interpolation and Boltzmann transport (68 atoms, 7 bands, 560 irreducible k-points): 4 s on 4 vCPUs (Intel Xeon).", "Together these used 81 vCPU-minutes."]}}